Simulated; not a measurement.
{"material": "amorphous SiO₂/largely crystalline HfO₂ with an oxide layer of 75% Sn and 25% Lu", "family": "dipole layers between amorphous silica and largely crystalline hafnia", "design": {"dopant": "Lu", "codopant": "Sn", "share": 75}, "added_cations_1e14_per_cm2": {"Lu": 1.81, "Sn": 5.44}, "method": "Learned potentials made this structure. NEP89 quenched the two films, and PET-MAD relaxed them, and then, with every mass set to 25 u, melted the middle of the stack at 5000 K, held it at 3200 K for 4.5 ps, cooled it to 1400 K in 9 ps and then to 100 K, and relaxed it. r²SCAN at 500 eV (PAW, Γ point, dipole correction) then relaxed it for up to 12 steps, towards 0.12 eV/Å. Atoms tagged 0 stayed where the potentials put them, and those tagged 2 moved as one body. The undoped stacks' and crystalline oxides' values were calculated beforehand in the DFT code, with the same PAW files. A threshold shift is the vacuum step of a blank, which is the same stack with a layer of HfO₂, less this stack's.", "check_against_measurements": "This method missed its check: for six elements, differences between mean shifts were 0.32 V off, where 0.25 was allowed and predicting no change gives 0.44. That supports a large change's direction, and not its size. The other quantities are unchecked. No measured shift was compared for Lu. No measured shift was compared for Sn.", "limits": "There is no silicon channel, gate metal or fixed charge, and the layer was put at the interface by hand. The potentials have no explicit long-range electrostatics. PET-MAD's energies favour large dipoles more than r²SCAN's do, so it probably exaggerates differences between layers. The slab's free faces can set its gap. The melt's height is fixed by an assumed volume for each oxide, which the added thickness mostly repeats.", "note": "This is one small glass. Its step scatters from glass to glass by 0.6 to 1.2 V, depending on the layer, so only the mean of many is a prediction. A state's shares are as the DFT code divides it among the atoms, and another division would give other shares.", "zero_of_the_shifts": "The blank only adds HfO₂ to HfO₂, which should shift nothing, yet its vacuum step lies 0.26 ± 0.05 V from that of the stack with no layer, for an unknown cause. So the zero of these shifts is unsure by about that much, and those from the blank were mostly more negative than the measured ones. This layer's mean shift is negative from the blank and positive from the stack with no layer, so the calculation doesn't show which way it moves a threshold.", "threshold_shift_of_all_cells_V": {"mean": -0.09, "standard_error": 0.071, "cells": 122, "mean_from_the_stack_with_no_layer": 0.162}, "r2SCAN": {"vacuum_step_hafnia_less_silica_eV": -0.143, "slab_gap_eV": 1.108, "highest_filled_state_shares": {"O": 0.95, "Si": 0.0, "Hf": 0.05, "Lu": 0.0, "Sn": 0.0}, "lowest_empty_state_shares": {"O": 0.54, "Si": 0.02, "Hf": 0.02, "Lu": 0.0, "Sn": 0.42}, "threshold_shift_V": -0.311, "largest_force_left_eV_per_angstrom": 2.978, "dopants": {"Lu": {"effective_coordination_number": 4.11, "oxygen_bond_angstrom": 2.151, "share_of_its_oxygens_on_Si": 0.44, "share_of_its_oxygens_on_Hf": 0.67}, "Sn": {"effective_coordination_number": 4.84, "oxygen_bond_angstrom": 2.023, "share_of_its_oxygens_on_Si": 0.36, "share_of_its_oxygens_on_Hf": 0.68}}, "Si_O_Si_bridges": 40, "oxygens_on_one_Si": 16, "O_O_bonds": 0}, "structure_from_the_learned_potentials": {"cell_angstrom": [10.5, 10.5, 30.0], "elements": "O O Si Si Si O O O Si O O Si O O Si O Si O Si Si O O O O O Si O Si O O O O Si O Si Si O O Si O O O O Si O O O O O O Si O O Si O O O O O O Si O Si O Si Si O O O Si Si O O O O O O O Hf O O Hf O Hf O Hf Hf O Hf O Hf Hf O O Hf O O O Hf O O O O O O Hf O O Hf O O Hf O O Hf O Hf O Hf O Hf Hf Hf O Hf O Hf O O O Hf O O O O O O O O O Hf O O Hf O Lu Sn Sn Sn O Sn O Sn O O Lu O O Sn O O O O O O O O", "tags": "11100011100110011011101000011110000000100010011110101111001111101011100022111121112122111221121122212221122111211111211112212211121212112211111211111111111111111111111", "positions_angstrom": [[5.315, 6.465, 10.086], [7.103, 6.717, 11.89], [0.73, 6.531, 11.054], [5.177, 0.056, 7.123], [10.236, 8.836, 7.509], [8.065, 0.122, 8.822], [4.689, 2.256, 12.828], [1.584, 10.264, 10.513], [8.405, 0.867, 11.972], [1.141, 4.42, 7.903], [4.697, 5.555, 5.942], [3.837, 2.891, 11.613], [3.805, 7.887, 13.18], [2.021, 5.082, 5.538], [1.091, 3.98, 6.336], [4.253, 8.466, 17.577], [2.699, 6.804, 13.479], [6.965, 6.523, 7.086], [6.731, 7.224, 10.448], [4.803, 4.972, 9.728], [1.312, 6.62, 9.547], [5.476, 10.496, 8.686], [7.96, 6.82, 9.452], [4.266, 1.364, 6.724], [8.49, 2.088, 7.093], [3.159, 6.142, 6.068], [2.283, 10.496, 5.752], [6.746, 10.339, 9.738], [2.414, 3.443, 12.284], [8.529, 7.36, 13.915], [3.511, 5.421, 14.022], [9.384, 10.019, 6.713], [2.674, 8.983, 6.266], [4.204, 9.258, 6.844], [2.622, 1.268, 6.736], [8.585, 3.684, 6.75], [8.774, 4.814, 7.93], [2.877, 6.382, 7.656], [1.969, 1.233, 9.892], [6.706, 0.15, 6.517], [2.934, 7.616, 5.384], [1.292, 8.655, 7.098], [0.125, 8.037, 11.412], [8.154, 0.487, 7.244], [1.854, 2.555, 6.158], [10.274, 5.236, 10.937], [3.186, 4.745, 9.596], [7.064, 0.862, 10.967], [4.964, 3.892, 10.936], [9.471, 7.399, 7.316], [4.683, 2.339, 14.448], [7.084, 4.106, 6.159], [6.042, 6.283, 14.234], [0.137, 9.499, 10.597], [6.574, 8.834, 10.325], [6.091, 8.847, 15.851], [10.009, 3.853, 5.903], [5.543, 4.683, 8.306], [1.95, 6.356, 12.102], [7.944, 4.749, 13.473], [7.474, 6.288, 13.412], [5.28, 3.768, 14.918], [8.903, 5.265, 17.443], [2.164, 1.002, 8.296], [4.956, 5.35, 14.934], [2.068, 5.464, 8.719], [7.546, 6.022, 17.033], [0.791, 2.305, 10.192], [9.11, 2.369, 12.244], [8.352, 6.4, 7.948], [6.032, 5.204, 6.832], [10.206, 9.215, 9.09], [9.352, 3.319, 22.971], [1.847, 10.18, 22.352], [7.504, 9.207, 20.921], [1.361, 9.941, 13.253], [5.216, 6.408, 19.062], [10.205, 7.859, 16.164], [3.289, 8.58, 22.801], [8.611, 4.005, 18.429], [9.633, 1.616, 20.97], [9.118, 3.586, 14.552], [9.931, 8.664, 24.616], [5.961, 3.787, 21.772], [1.877, 1.585, 24.277], [3.058, 1.544, 22.614], [10.302, 9.618, 17.146], [5.077, 5.727, 21.775], [1.382, 0.681, 14.847], [4.106, 3.362, 22.767], [8.664, 1.401, 22.766], [3.103, 9.123, 19.084], [2.977, 8.081, 20.808], [6.788, 4.736, 23.512], [5.92, 0.053, 21.694], [5.358, 3.682, 19.807], [9.743, 7.014, 22.73], [7.19, 7.727, 24.542], [5.914, 6.6, 23.59], [1.591, 7.153, 14.603], [9.858, 10.155, 22.476], [1.482, 3.536, 22.478], [1.958, 8.632, 24.431], [6.688, 2.009, 22.437], [7.989, 0.129, 13.304], [0.604, 6.906, 24.191], [1.701, 6.795, 22.492], [4.236, 1.366, 20.848], [6.075, 7.6, 20.538], [7.827, 4.207, 21.116], [1.87, 5.011, 24.5], [5.096, 1.772, 19.079], [10.166, 6.088, 18.168], [9.555, 10.438, 11.279], [4.667, 10.108, 16.428], [9.554, 10.297, 19.003], [8.697, 5.223, 22.732], [7.035, 8.101, 18.727], [3.81, 4.991, 19.079], [10.14, 10.212, 15.168], [1.129, 6.544, 20.392], [3.001, 5.156, 22.792], [0.489, 3.368, 24.172], [3.531, 3.086, 18.233], [8.36, 8.523, 23.137], [9.873, 1.403, 24.459], [1.15, 6.63, 16.865], [10.219, 5.202, 20.97], [2.272, 6.313, 18.609], [7.357, 10.317, 23.135], [7.503, 10.044, 18.878], [9.894, 5.194, 24.512], [1.824, 0.293, 19.716], [5.374, 8.371, 22.354], [7.406, 6.881, 22.057], [8.317, 9.82, 17.024], [3.919, 6.747, 23.852], [4.285, 0.004, 23.039], [6.779, 1.116, 20.034], [0.299, 8.291, 20.392], [9.569, 3.529, 20.073], [1.034, 0.851, 16.898], [3.618, 0.506, 18.08], [0.665, 10.253, 24.065], [1.874, 4.866, 16.195], [7.551, 0.282, 15.308], [1.881, 3.958, 14.471], [3.481, 9.858, 12.9], [1.965, 1.82, 18.34], [9.58, 4.79, 16.033], [6.002, 7.259, 17.205], [6.117, 0.611, 17.644], [0.264, 3.47, 11.706], [3.374, 1.753, 10.537], [1.544, 8.636, 17.78], [10.307, 8.366, 14.052], [4.702, 5.887, 16.432], [8.146, 2.23, 15.442], [0.164, 10.247, 20.647], [5.445, 1.081, 15.069], [2.728, 5.105, 20.726], [3.078, 2.337, 14.883], [0.495, 2.425, 14.472], [0.284, 4.587, 13.401], [0.763, 3.076, 19.162], [5.086, 9.427, 20.012], [3.142, 10.136, 15.136]]}, "structure_after_r2SCAN": {"cell_angstrom": [10.5, 10.5, 30.0], "elements": "O O Si Si Si O O O Si O O Si O O Si O Si O Si Si O O O O O Si O Si O O O O Si O Si Si O O Si O O O O Si O O O O O O Si O O Si O O O O O O Si O Si O Si Si O O O Si Si O O O O O O O Hf O O Hf O Hf O Hf Hf O Hf O Hf Hf O O Hf O O O Hf O O O O O O Hf O O Hf O O Hf O O Hf O Hf O Hf O Hf Hf Hf O Hf O Hf O O O Hf O O O O O O O O O Hf O O Hf O Lu Sn Sn Sn O Sn O Sn O O Lu O O Sn O O O O O O O O", "tags": "11100011100110011011101000011110000000100010011110101111001111101011100022111121112122111221121122212221122111211111211112212211121212112211111211111111111111111111111", "positions_angstrom": [[5.407, 6.304, 10.258], [7.281, 6.93, 11.965], [0.706, 6.462, 11.006], [5.177, 0.056, 7.123], [10.236, 8.836, 7.509], [8.065, 0.122, 8.822], [4.464, 2.04, 12.968], [1.589, 10.184, 10.534], [8.442, 0.711, 12.076], [1.141, 4.42, 7.903], [4.697, 5.555, 5.942], [3.741, 2.797, 11.698], [3.916, 8.074, 12.765], [2.021, 5.082, 5.538], [1.091, 3.98, 6.336], [4.013, 8.542, 17.889], [2.751, 6.951, 13.17], [6.965, 6.523, 7.086], [6.782, 7.182, 10.483], [4.822, 4.871, 9.772], [1.261, 6.601, 9.508], [5.476, 10.496, 8.686], [7.988, 6.765, 9.473], [4.266, 1.364, 6.724], [8.49, 2.088, 7.093], [3.159, 6.142, 6.068], [2.283, 10.496, 5.752], [6.752, 10.289, 9.733], [2.348, 3.438, 12.339], [8.429, 7.371, 14.212], [3.381, 5.682, 14.022], [9.384, 10.019, 6.713], [2.674, 8.983, 6.266], [4.204, 9.258, 6.844], [2.622, 1.268, 6.736], [8.585, 3.684, 6.75], [8.774, 4.814, 7.93], [2.877, 6.382, 7.656], [1.948, 1.164, 9.9], [6.706, 0.15, 6.517], [2.934, 7.616, 5.384], [1.292, 8.655, 7.098], [0.137, 7.964, 11.415], [8.154, 0.487, 7.244], [1.854, 2.555, 6.158], [10.301, 5.142, 10.92], [3.202, 4.743, 9.578], [7.099, 0.694, 11.072], [4.883, 3.771, 11.003], [9.471, 7.399, 7.316], [4.499, 2.402, 14.58], [7.084, 4.106, 6.159], [5.918, 6.366, 14.131], [0.15, 9.413, 10.591], [6.535, 8.764, 10.221], [5.844, 8.923, 16.133], [10.009, 3.853, 5.903], [5.543, 4.683, 8.306], [2.031, 6.244, 11.924], [7.867, 4.809, 13.463], [7.433, 6.354, 13.48], [5.066, 3.896, 14.839], [8.534, 5.212, 17.666], [2.164, 1.002, 8.296], [4.846, 5.511, 14.937], [2.068, 5.464, 8.719], [7.167, 5.967, 17.31], [0.761, 2.225, 10.2], [9.142, 2.22, 12.33], [8.352, 6.4, 7.948], [6.032, 5.204, 6.832], [10.206, 9.215, 9.09], [9.204, 3.267, 23.369], [1.698, 10.128, 22.75], [7.327, 9.175, 21.218], [1.36, 10.8, 13.287], [4.971, 6.453, 19.364], [10.409, 8.063, 16.196], [3.14, 8.528, 23.198], [8.372, 4.005, 18.75], [9.423, 1.555, 21.311], [8.92, 3.626, 14.657], [9.782, 8.612, 25.013], [5.816, 3.736, 22.216], [1.729, 1.533, 24.675], [2.91, 1.492, 23.012], [10.221, 9.694, 17.376], [4.907, 5.686, 22.087], [1.232, 1.042, 15.26], [3.958, 3.31, 23.165], [8.515, 1.349, 23.164], [2.957, 9.14, 19.538], [2.765, 8.025, 21.177], [6.639, 4.684, 23.909], [5.78, 0.009, 22.094], [5.22, 3.648, 20.222], [9.595, 6.962, 23.128], [7.041, 7.675, 24.94], [5.766, 6.548, 23.988], [1.66, 7.911, 13.956], [9.709, 10.103, 22.874], [1.333, 3.484, 22.875], [1.81, 8.58, 24.829], [6.529, 1.926, 22.778], [8.131, -0.076, 13.439], [0.455, 6.854, 24.588], [1.552, 6.743, 22.89], [4.067, 1.352, 21.217], [5.936, 7.589, 20.902], [7.668, 4.147, 21.511], [1.721, 4.959, 24.898], [4.953, 1.777, 19.491], [9.743, 6.183, 18.269], [9.59, 10.3, 11.364], [4.527, 10.201, 16.832], [9.446, 10.208, 19.28], [8.548, 5.171, 23.13], [6.795, 8.155, 18.982], [3.659, 4.962, 19.671], [10.096, 10.434, 15.362], [0.965, 6.548, 20.893], [2.852, 5.104, 23.189], [0.34, 3.316, 24.569], [3.318, 3.149, 18.662], [8.211, 8.471, 23.535], [9.724, 1.351, 24.857], [0.903, 6.701, 17.38], [10.03, 5.172, 21.281], [2.007, 6.153, 19.028], [7.208, 10.265, 23.533], [7.394, 10.042, 19.156], [9.745, 5.142, 24.91], [1.649, 0.279, 20.157], [5.225, 8.319, 22.751], [7.246, 6.844, 22.44], [8.236, 9.933, 17.21], [3.77, 6.695, 24.25], [4.136, -0.048, 23.436], [6.612, 1.036, 20.35], [0.054, 8.247, 20.84], [9.322, 3.515, 20.409], [1.014, 0.872, 17.272], [3.446, 0.558, 18.481], [0.516, 10.201, 24.463], [1.609, 5.36, 16.069], [7.361, 0.218, 15.42], [1.742, 4.168, 14.564], [2.94, 9.552, 13.53], [1.796, 1.822, 18.866], [9.12, 4.683, 16.247], [5.708, 7.281, 17.521], [5.956, 0.636, 17.948], [0.247, 3.376, 11.724], [3.324, 1.643, 10.629], [1.284, 8.618, 18.297], [10.009, 8.622, 14.144], [4.536, 6.078, 16.386], [7.908, 2.159, 15.282], [-0.056, 10.197, 21.017], [5.189, 1.147, 15.312], [2.492, 5.042, 21.192], [2.898, 2.503, 15.042], [0.349, 2.739, 15.069], [0.167, 4.514, 13.418], [0.517, 3.088, 19.456], [4.854, 9.379, 20.417], [2.955, 10.134, 15.385]]}, "run_times": ["melt and quench of 2 cells with the learned potential PET-MAD, 64 runs (167 atoms): 2,305 to 6,877 s each on 4 vCPUs (AMD EPYC, Intel Xeon).", "r²SCAN relaxation, 128 runs (167 atoms): 154 to 1,148 s each on 16 vCPUs (AMD EPYC, Intel Xeon).", "HSE06 single point, 4 runs (167 atoms): 559 to 958 s each on 16 vCPUs (AMD EPYC, Intel Xeon)."]}